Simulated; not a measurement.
{"property": "hyperfine couplings of a paramagnetic defect, as ESR and ENDOR would see them", "host": "orthorhombic Si₂N₂O", "formula": "Si2N2O", "defect": "a vacancy of O next to a vacancy of Si", "symbol": "v_O–v_Si", "charge": -1, "spin_S": "1/2", "method": "Every coupling is calculated by DFT, and not measured, in the plane-wave PAW program VASP 6.6.1 (a patched build), with the tensors as in Szász, Hornos, Marsman and Gali (Phys. Rev. B 88, 075202). Each is under its method's name: the screened hybrid HSE06; DD-PBE0, an unscreened hybrid with a share of 1/ε∞ = 0.311 of exact exchange (with ε∞ from r²SCAN in our DFT code); the meta-GGA r²SCAN; or the GGA PBEsol. With less exact exchange a trapped carrier tends to spread further. The cell has 160 sites, on r²SCAN's lattice from our DFT code, with the Γ point alone, a cutoff of 400 eV and the PAW files N, O and Si_GW. The starting structure and the spin came from an earlier search over sites, shapes and spins, in r²SCAN and HSE06 in our DFT code. HSE06 relaxed it at that spin, aiming at forces under 0.05 eV/Å. Each method was then made self-consistent at that one structure and spin, from HSE06's orbitals. The contact term includes VASP's perturbative term for the core's polarisation at N and O, which VASP finds with a GGA's potential in every method. It leaves out the frozen core's polarisation at Si. The calculation is scalar-relativistic, with no spin–orbit coupling, and so has no g shift and no orbital term. It has no vibrations either. Nuclear spins, moments and abundances are from EasySpin's table, after Stone (IAEA INDC(NDS)-0658 and 0650).", "lab_check": "For nuclei other than transition-metal guests' own, the method passed its check against 73 measured couplings of 45 centres: HSE06's median error in a coupling's size was 7%, with 65 within 30%. DD-PBE0's was 7%, r²SCAN's 10% and PBEsol's 19%. HSE06's median error in 16 measured quadrupole couplings' sizes was 8%, and 58 of 71 centres had the point group of their source's model. Signs weren't checked, and many of the measured values were read from abstracts or from others' tables. Another 8 measured centres have no finished calculation.", "known_error": "In tests in HSE06 on a few centres, the largest coupling of the atom with the most spin changed by up to 7% in a cell twice as large (5 centres, in SiC, AlN, Si₃N₄ and HfO₂), by up to 3% with a higher cutoff and finer grids (9 centres), and by under 1% when relaxed further (10). In the first two of those tests, weaker couplings changed by up to 11% and 6%. All of those were at the Γ point. For five more centres in smaller cells of InGaZnO₄, In₂O₃ and ZnO, three of them at a mean-value point, the higher cutoff and finer grids changed none by over 4%. In narrower gaps the spin reaches further, and the errors are larger: for Se⁺ in Si, in PBEsol, 512 sites on a mesh changed the nearest Si's coupling by about 20%, and a weaker one by over a factor of two. Each PAW file was tested on a few small radicals or free ions, against all-electron X2C in PySCF in the same functional, with the coupling's operator by our own code. Each isotope below has VASP's error in a for the worst test with s-like spin, and for the worst with pure p or d spin, whose a comes from polarisation alone, where there was such a test. Those errors are percentages of the all-electron HSE06 value, and a positive one lies on the side away from zero. With p or d spin, much of r²SCAN's and PBEsol's difference from HSE06 in a is this error in the core's treatment, so b and the atoms' spins compare the functionals more fairly. The field gradients weren't tested in that way. Quadrupole couplings of B, Zn, Ga, Ge and In may be somewhat off. Searching 61 defects again, with three times the random moves, found a lower state at 7 of their 183 stable charges (4%).", "definitions": "Couplings are for H = S·A·I, with the state's whole spin S, and include the sign of the isotope's magnetic moment. The isotropic part a is the contact term. The axial part b is half of the dipolar principal value of largest size, so an axial tensor has a + 2b along its axis and a − b across it. At g = 2, 28.0 MHz splits a line by 1 mT. Vzz is the electric field gradient's principal value of largest size, and η is |Vxx − Vyy|/|Vzz|. In the methods other than HSE06, b and Vzz are from the principal values whose axes lie nearest to HSE06's. An atom's spin is the net spin, in electrons, of all the space that is nearer to it than to any other atom, so a vacancy's is shared among its neighbours. The parts by angular momentum are those within its PAW sphere, which misses much of a diffuse orbital and can take in some of a neighbour's. Places are in Å from the defect's middle. They and the axes are in the Cartesian frame of the primitive cell below. A small v is a vacancy.", "structure_in_HSE06": {"in_words": "A 2-fold site of O is empty. A 4-fold site of Si is empty. The two empty sites are 1.62 Å apart.", "atoms_as_element_x_y_z_spin": ["N -1.02 -1.80 0.57 0.06", "N -1.82 1.13 0.61 0.04", "N -1.01 -0.26 -1.98 0.78", "Si 2.81 -0.26 -0.16 0.00"]}, "spin_on_all_atoms_by_element": {"HSE06": {"N": 0.97, "O": 0.0, "Si": 0.03}, "DD-PBE0": {"N": 0.97, "O": 0.0, "Si": 0.03}, "r²SCAN": {"N": 0.97, "O": 0.0, "Si": 0.02}, "PBEsol": {"N": 0.95, "O": 0.01, "Si": 0.04}}, "isotopes": {"¹⁴N": {"I": "1", "γ/2π_MHz/T": 3.078, "Q_barn": 0.02044, "natural_abundance_percent": 99.632, "tests_on_radicals": {"with s-like spin": {"all_electron_a_in_HSE06_MHz": 127, "VASP's_error_percent": {"HSE06": 2, "r²SCAN": 13, "PBEsol": 5}}, "with pure p spin": {"all_electron_a_in_HSE06_MHz": 26.2, "VASP's_error_percent": {"HSE06": 6, "r²SCAN": 67, "PBEsol": 22}}, "VASP's_error_in_b_in_HSE06_percent": 3}}, "²⁹Si": {"I": "1/2", "γ/2π_MHz/T": -8.465, "natural_abundance_percent": 4.6832, "tests_on_radicals": {"with s-like spin": {"all_electron_a_in_HSE06_MHz": -416, "VASP's_error_percent": {"HSE06": 1, "r²SCAN": -5, "PBEsol": 2}}, "with pure p spin": {"all_electron_a_in_HSE06_MHz": -145, "VASP's_error_percent": {"HSE06": 3, "r²SCAN": -15, "PBEsol": 8}}, "VASP's_error_in_b_in_HSE06_percent": -1}}, "¹⁷O": {"I": "5/2", "γ/2π_MHz/T": -5.774, "Q_barn": -0.0256, "natural_abundance_percent": 0.038, "tests_on_radicals": {"with s-like spin": {"all_electron_a_in_HSE06_MHz": -275, "VASP's_error_percent": {"HSE06": 3, "r²SCAN": 15, "PBEsol": 6}}, "with pure p spin": {"all_electron_a_in_HSE06_MHz": -58.8, "VASP's_error_percent": {"HSE06": 5, "r²SCAN": 69, "PBEsol": 19}}, "VASP's_error_in_b_in_HSE06_percent": 2}}}, "about_the_shells": "No symmetry was imposed on the runs. The approximate point group has those of the crystal's operations that keep the nearby atoms within 0.07 Å (0.2 Å in a flexible network, if its bonds match), and the main spins and their couplings within 15%, in HSE06 or on a mesh if one was run. Spins and tensors are averaged over it, since the supercell and its k-point often have less symmetry than the defect. Where they split like nuclei by more than that, the group found is too low. A shell is the nuclei of one element that lie about as far from the defect's middle and whose principal values match within about 5% of the largest, by symmetry or by chance. Its values are their mean, and its place, neighbours and axis are those of one of them. Only the defect's own atoms, those with the most spin and the most strongly coupled are given, and none that lies nearly as close to the defect's image in the next cell. The values are for one frozen structure, whose spin can be gathered on fewer atoms than ESR finds. A real centre that hops or tunnels between like distortions shows their average, and one on another of the host's sites may differ.", "approximate_point_group": "C1", "shells": [{"nucleus": "¹⁴N", "count": 1, "role": "the one with the most spin in HSE06", "place_Å": "-1.01 -0.26 -1.98", "neighbours": "2 Si at 1.69 Å", "spin_on_each_atom": {"HSE06": 0.78, "DD-PBE0": 0.807, "r²SCAN": 0.735, "PBEsol": 0.621}, "spin_in_its_sphere_in_HSE06": {"s": 0.027, "p": 0.504}, "isotropic_a_MHz": {"HSE06": 50.0, "DD-PBE0": 51.9, "r²SCAN": 68.6, "PBEsol": 38.1}, "core's_part_of_a_in_HSE06_MHz": -35.8, "axial_b_MHz": {"HSE06": 36.4, "DD-PBE0": 37.5, "r²SCAN": 35.0, "PBEsol": 28.8}, "principal_values_in_HSE06_MHz": [123, 14.1, 12.9], "axis_of_b_in_HSE06": "-0.13 -0.06 0.99", "quadrupole_coupling_eQVzz/h_MHz": {"HSE06": 5.08, "DD-PBE0": 5.27, "r²SCAN": 4.68, "PBEsol": 3.79}, "η_in_HSE06": 0.63}, {"nucleus": "²⁹Si", "count": 1, "place_Å": "-0.76 -1.85 -2.50", "from_the_nearest_atom_with_the_most_spin_Å": 1.69, "neighbours": "1 O at 1.64 Å and 3 N at 1.69 to 1.76 Å", "spin_on_each_atom": {"HSE06": 0.007, "DD-PBE0": 0.007, "r²SCAN": 0.003, "PBEsol": 0.007}, "spin_in_its_sphere_in_HSE06": {"s": -0.004, "p": -0.005, "d": 0.01}, "isotropic_a_MHz": {"HSE06": 32.7, "DD-PBE0": 34.5, "r²SCAN": 32.9, "PBEsol": 24.7}, "axial_b_MHz": {"HSE06": -2.33, "DD-PBE0": -2.39, "r²SCAN": -2.09, "PBEsol": -2.01}, "principal_values_in_HSE06_MHz": [35.4, 34.7, 28.1], "axis_of_b_in_HSE06": "0.08 0.97 -0.21"}, {"nucleus": "²⁹Si", "count": 1, "place_Å": "-2.07 0.96 -2.49", "from_the_nearest_atom_with_the_most_spin_Å": 1.69, "neighbours": "1 O at 1.63 Å and 3 N at 1.69 to 1.76 Å", "spin_on_each_atom": {"HSE06": 0.007, "DD-PBE0": 0.007, "r²SCAN": 0.004, "PBEsol": 0.008}, "spin_in_its_sphere_in_HSE06": {"s": -0.004, "p": -0.005, "d": 0.01}, "isotropic_a_MHz": {"HSE06": 32.2, "DD-PBE0": 34.0, "r²SCAN": 32.5, "PBEsol": 23.6}, "axial_b_MHz": {"HSE06": -2.3, "DD-PBE0": -2.35, "r²SCAN": -2.03, "PBEsol": -1.98}, "principal_values_in_HSE06_MHz": [35.0, 34.0, 27.6], "axis_of_b_in_HSE06": "-0.68 0.70 0.21"}, {"nucleus": "¹⁴N", "count": 1, "place_Å": "-1.02 -1.80 0.57", "from_the_nearest_atom_with_the_most_spin_Å": 2.98, "neighbours": "2 Si at 1.63 Å", "spin_on_each_atom": {"HSE06": 0.063, "DD-PBE0": 0.052, "r²SCAN": 0.084, "PBEsol": 0.12}, "spin_in_its_sphere_in_HSE06": {"s": 0.007, "p": 0.043}, "isotropic_a_MHz": {"HSE06": 17.9, "DD-PBE0": 16.5, "r²SCAN": 22.0, "PBEsol": 22.6}, "core's_part_of_a_in_HSE06_MHz": -2.74, "axial_b_MHz": {"HSE06": 3.12, "DD-PBE0": 2.63, "r²SCAN": 4.03, "PBEsol": 5.29}, "principal_values_in_HSE06_MHz": [24.1, 14.9, 14.7], "axis_of_b_in_HSE06": "0.15 0.72 -0.68", "quadrupole_coupling_eQVzz/h_MHz": {"HSE06": -1.32, "DD-PBE0": -1.31, "r²SCAN": -1.28, "PBEsol": -1.35}, "η_in_HSE06": 0.52}, {"nucleus": "¹⁴N", "count": 1, "place_Å": "-1.82 1.13 0.61", "from_the_nearest_atom_with_the_most_spin_Å": 3.05, "neighbours": "2 Si at 1.63 Å", "spin_on_each_atom": {"HSE06": 0.039, "DD-PBE0": 0.032, "r²SCAN": 0.053, "PBEsol": 0.08}, "spin_in_its_sphere_in_HSE06": {"s": 0.004, "p": 0.026}, "isotropic_a_MHz": {"HSE06": 10.6, "DD-PBE0": 9.84, "r²SCAN": 13.3, "PBEsol": 14.4}, "core's_part_of_a_in_HSE06_MHz": -1.7, "axial_b_MHz": {"HSE06": 1.99, "DD-PBE0": 1.7, "r²SCAN": 2.58, "PBEsol": 3.56}, "principal_values_in_HSE06_MHz": [14.6, 8.63, 8.55], "axis_of_b_in_HSE06": "-0.19 0.65 0.74", "quadrupole_coupling_eQVzz/h_MHz": {"HSE06": 0.89, "DD-PBE0": 0.92, "r²SCAN": 0.78, "PBEsol": 0.77}, "η_in_HSE06": 0.93}, {"nucleus": "¹⁴N", "count": 1, "place_Å": "-1.12 -1.70 -4.22", "from_the_nearest_atom_with_the_most_spin_Å": 2.66, "neighbours": "3 Si at 1.71 to 1.76 Å", "spin_on_each_atom": {"HSE06": 0.041, "DD-PBE0": 0.039, "r²SCAN": 0.044, "PBEsol": 0.049}, "spin_in_its_sphere_in_HSE06": {"s": 0.003, "p": 0.029}, "isotropic_a_MHz": {"HSE06": 7.88, "DD-PBE0": 8.27, "r²SCAN": 8.56, "PBEsol": 6.56}, "core's_part_of_a_in_HSE06_MHz": -2.11, "axial_b_MHz": {"HSE06": 2.43, "DD-PBE0": 2.34, "r²SCAN": 2.6, "PBEsol": 2.69}, "principal_values_in_HSE06_MHz": [12.7, 5.5, 5.4], "axis_of_b_in_HSE06": "-0.18 0.56 0.81", "quadrupole_coupling_eQVzz/h_MHz": {"HSE06": -2.2, "DD-PBE0": -2.23, "r²SCAN": -2.07, "PBEsol": -1.96}, "η_in_HSE06": 0.08}, {"nucleus": "²⁹Si", "count": 1, "place_Å": "-0.78 -1.80 2.18", "from_the_nearest_atom_with_the_most_spin_Å": 4.45, "neighbours": "3 N at 1.63 to 1.78 Å and 1 O at 1.67 Å", "spin_on_each_atom": {"HSE06": 0.005, "DD-PBE0": 0.004, "r²SCAN": 0.006, "PBEsol": 0.009}, "spin_in_its_sphere_in_HSE06": {"s": 0.001, "p": 0.002, "d": 0.002}, "isotropic_a_MHz": {"HSE06": -8.93, "DD-PBE0": -7.86, "r²SCAN": -11.1, "PBEsol": -14.8}, "axial_b_MHz": {"HSE06": -1.2, "DD-PBE0": -1.05, "r²SCAN": -1.49, "PBEsol": -1.82}, "principal_values_in_HSE06_MHz": [-11.3, -7.79, -7.68], "axis_of_b_in_HSE06": "0.24 0.35 0.90"}, {"nucleus": "¹⁷O", "count": 1, "place_Å": "-3.65 0.61 -2.29", "from_the_nearest_atom_with_the_most_spin_Å": 2.79, "neighbours": "2 Si at 1.61 to 1.63 Å", "spin_on_each_atom": {"HSE06": -0.001, "DD-PBE0": -0.001, "r²SCAN": -0.001, "PBEsol": -0.001}, "isotropic_a_MHz": {"HSE06": 3.1, "DD-PBE0": 3.08, "r²SCAN": 3.48, "PBEsol": 3.27}, "core's_part_of_a_in_HSE06_MHz": 0.0, "axial_b_MHz": {"HSE06": -0.26, "DD-PBE0": -0.26, "r²SCAN": -0.23, "PBEsol": -0.19}, "principal_values_in_HSE06_MHz": [3.52, 3.18, 2.58], "axis_of_b_in_HSE06": "0.86 -0.14 0.50", "quadrupole_coupling_eQVzz/h_MHz": {"HSE06": -5.45, "DD-PBE0": -5.5, "r²SCAN": -5.18, "PBEsol": -5.08}, "η_in_HSE06": 0.08}], "agreement_between_methods": {"about": "Each is against HSE06. The overlap is 1 − Σ|s − s′|/Σ(|s| + |s′|) over all atoms, and is 1 where their spins are the same. The counts and the mean are over the shells above that have a principal value of 5 MHz or more in HSE06, and the mean is of the changes' sizes, in the principal value whose axis lies nearest to that of HSE06's largest.", "DD-PBE0": {"overlap_of_the_atoms'_spins": 0.97, "shells_with_the_same_sign_of_a": "7 of 7", "same_strongest_shell": true, "mean_change_in_the_largest_principal_value_percent": 7}, "r²SCAN": {"overlap_of_the_atoms'_spins": 0.95, "shells_with_the_same_sign_of_a": "7 of 7", "same_strongest_shell": true, "mean_change_in_the_largest_principal_value_percent": 14}, "PBEsol": {"overlap_of_the_atoms'_spins": 0.84, "shells_with_the_same_sign_of_a": "7 of 7", "same_strongest_shell": true, "mean_change_in_the_largest_principal_value_percent": 33}}, "host_crystal": {"space_group": "Cmc2_1", "primitive_cell_Å": ["0.0000 0.0000 4.8559", "4.4423 2.7505 0.0000", "-4.4423 2.7505 0.0000"], "supercell_matrix": [[-2, 2, 1], [-2, -2, -1], [0, -2, 1]], "nearest_image_Å": 13.5}, "run_times": ["a rough start in PBEsol or PBEsol+U, an HSE06 relaxation, and the couplings in HSE06 and then in the three other methods, in VASP (158 atoms): 5,207 s on 16 vCPUs (AMD EPYC)."]}